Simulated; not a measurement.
{"formula": "Ti3Nb2MoB4", "space_group": "Amm2", "property": "electric field gradients and quadrupole couplings", "method": {"name": "r²SCAN", "program": "dft", "known_error": "In our tests on 74 crystals, 83 quadrupole couplings of various elements lay typically 10% from the measured ones, and within 25% four times in five, though small ones can be far off."}, "notes": ["The gradients are for atoms at rest. Vzz is the tensor's principal value of largest size. A coupling is the size of eQVzz/h, for the isotope's tabulated quadrupole moment Q (Stone, IAEA, INDC(NDS)-0833, 2021). A site's number counts its element's sites in the structure's order."], "caution": "Some of these results are doubtful; see the notes after them.", "structure": {"cell": {"a": 3.219, "b": 8.599, "c": 8.56}, "sites": [["Ti", "2a", 0, 0, 0], ["Ti", "4e", 0.5, 0.2478, 0.4251], ["Nb", "4d", 0, 0.1797, 0.6754], ["Mo", "2a", 0, 0, 0.355], ["B", "2b", 0.5, 0, 0.5673], ["B", "2b", 0.5, 0, 0.7828], ["B", "4e", 0.5, 0.104, 0.1787]], "relaxed_in": "r²SCAN", "starting_structure": "a calculated one, made by putting other elements into a structure from the Materials Project or the Crystallography Open Database and relaxing it with the learned potential PET-OMat"}, "values": {"sites": {"Ti1": {"Vzz_1e21_V_per_m2": -0.79, "asymmetry": 0.8, "isotope": "49Ti", "quadrupole_coupling_size_MHz": 4.74, "highest_NQR_line_MHz": 0.947}, "Ti2": {"Vzz_1e21_V_per_m2": 2.27, "asymmetry": 0.28, "isotope": "49Ti", "quadrupole_coupling_size_MHz": 13.5, "highest_NQR_line_MHz": 2.88}, "Nb": {"Vzz_1e21_V_per_m2": 7.59, "asymmetry": 0.13, "isotope": "93Nb", "quadrupole_coupling_size_MHz": 58.7, "highest_NQR_line_MHz": 9.77}, "Mo": {"Vzz_1e21_V_per_m2": 3.2, "asymmetry": 0.85, "isotope": "95Mo", "quadrupole_coupling_size_MHz": 1.7, "highest_NQR_line_MHz": 0.462}, "B1": {"Vzz_1e21_V_per_m2": -0.15, "asymmetry": 0.04, "Vzz_axis": "along b", "isotope": "11B", "quadrupole_coupling_size_MHz": 0.145, "highest_NQR_line_MHz": 0.073}, "B2": {"Vzz_1e21_V_per_m2": -0.1, "asymmetry": 0.7, "Vzz_axis": "along b", "isotope": "11B", "quadrupole_coupling_size_MHz": 0.097, "highest_NQR_line_MHz": 0.052}, "B3": {"Vzz_1e21_V_per_m2": 0.24, "asymmetry": 0.77, "Vzz_axis": "along a", "isotope": "11B", "quadrupole_coupling_size_MHz": 0.235, "highest_NQR_line_MHz": 0.129}}}, "ground_state": {"method": "r²SCAN", "program": "dft", "energy_above_hull_meV_per_atom": 32, "magnetic_order": "none"}, "notes_on_the_results": {"notes": ["By Löwdin's projections, B1's p orbital along the axis of Vzz holds 0.93 electrons, and the two across it 0.87 each on average; B2's p orbital along the axis of Vzz holds 0.94 electrons, and the two across it 0.90 each on average; B3's p orbital along the axis of Vzz holds 0.89 electrons, and the two across it 0.92 each on average. These counts move charge from anions to cations, so they compare only between sites with like neighbours, and to about 0.03 electron. In our tests an imbalance of under 0.2 electron followed the gradient poorly.", "At Ti1, Ti2, Nb and Mo, a coarser mesh of k-points may change the gradient by up to a quarter, or by 0.04 × 10²¹ V/m² where it is small.", "Where the asymmetry is near 1, Vzz's sign and axis say little."]}, "run_times": {"this_property": ["r²SCAN single point with electric field gradients, 2 runs (10 atoms): 19 s (1,584 k-points) and 24 s (3,328 k-points) on 16 vCPUs (AMD EPYC).", "r²SCAN single point (10 atoms, 704 k-points): 28 s on 4 vCPUs (AMD EPYC).", "Together these used 13 vCPU-minutes."]}}